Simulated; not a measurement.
{"formula": "LiSbSiO5", "space_group": "C2/c", "property": "spin–orbit splittings at the band edges", "method": {"name": "r²SCAN with spin–orbit coupling", "program": "dft", "known_error": "In our tests on 11 semiconductors with no atom heavier than tellurium, r²SCAN's split-off energies were typically 5% under the measured ones (in Carrier and Wei, arXiv:cond-mat/0403409), while its gaps are usually too narrow, and its spin splittings have had only one test against measurement (Sakano et al., arXiv:1205.3005)."}, "notes": ["The bands, and so the gap, were made self-consistent with spin–orbit coupling, with no atom moved.", "The crystal has an inversion, which with time reversal keeps every level twofold, so no band's spins are split.", "Coordinates of k are in the reciprocal axes of the conventional cell.", "The remaining notes are on the crystal's structure and ground state.", "The gap in r²SCAN is typically 20 to 30% too narrow, by our tests."], "values": {"r²SCAN_gap_without_the_coupling_eV": 3.7, "r²SCAN_gap_with_the_coupling_eV": 3.7, "valence_top_at": "near k = (0.5, 0.5, 0)", "conduction_bottom_at": "Γ", "valence_spin_splitting_meV": 0, "valence_spin_splitting_coefficient_α_eV_Å": 0, "conduction_spin_splitting_meV": 0, "conduction_spin_splitting_coefficient_α_eV_Å": 0}, "structure": {"cell": {"a": 7.279, "b": 8.019, "c": 7.258, "beta": 118.94}, "sites": [["Li", "4e", 0, 0.3199, 0.25], ["Sb", "4a", 0, 0, 0], ["Si", "4e", 0, 0.6474, 0.25], ["O", "4e", 0, 0.0846, 0.25], ["O", "8f", 0.0202, 0.2386, 0.5757], ["O", "8f", 0.1912, 0.4875, 0.8568]], "relaxed_in": "r²SCAN", "starting_structure": "a calculated one from the Alexandria database"}, "ground_state": {"method": "r²SCAN", "program": "dft", "energy_above_hull_meV_per_atom": 2, "magnetic_order": "none"}, "notes_on_the_results": {"notes": ["Without the coupling, neither edge is a threefold level that lies clear of the other bands, so no split-off energy is given."]}, "run_times": {"this_property": ["r²SCAN+SOC single point with band energies (16 atoms, 63 k-points, with a search for the band edges over many further k-points): 25 s on 16 vCPUs (Intel Xeon)."]}}